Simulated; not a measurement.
{"formula": "LaCeMg2Hg4", "space_group": "R-3m", "property": "magnetic ground state among collinear orders", "method": {"name": "r²SCAN", "program": "dft", "known_error": "On compounds of Ce, Yb and the actinides in our tests, it told rightly whether a magnet has a net moment or is an antiferromagnet in 29 of 41, and gave moments to 30 of 43 that have no magnetic order. Its competing phases and elements may have used any of our builds. Put on one zero, their energies agreed within 0.13 meV per atom in nine of ten, but about one magnetic run in fifty ended in another state."}, "notes": ["The moments are spins alone, and a site's is that within a sphere whose radius is about 0.4 of its atom's shortest bond.", "The values with spin–orbit coupling rest on a further run, with no atom moved and the spins started along c. All the others leave it out. A small change in Ce's spin doesn't show that the coupling matters little.", "r²SCAN leaves the 4f electron of trivalent Ce at the Fermi level, which can make an insulator a metal. A partly filled 4f shell has several states in r²SCAN, and a calculation can end in one that is up to 0.1 eV per atom above the lowest.", "r²SCAN can give a metal moments that are too large, or that the real one lacks, and can choose the wrong order.", "The moment on Ce is the spin alone, without the orbital moment, which opposes the spin and is usually larger."], "caution": "Some of these results are doubtful; see the notes after them.", "structure": {"cell": {"a": 5.201, "c": 25.519}, "sites": [["La", "3a", 0, 0, 0], ["Ce", "3b", 0, 0, 0.5], ["Mg", "6c", 0, 0, 0.2495], ["Hg", "6c", 0, 0, 0.1261], ["Hg", "6c", 0, 0, 0.3762]], "relaxed_in": "r²SCAN", "starting_structure": "a calculated one from the Alexandria database"}, "values": {"magnetic_order": "antiferromagnetic", "kind_of_order_is_decided_in_this_method": false, "net_moment_μB_per_formula_unit": 0.0, "site_moments_μB": {"Ce": [1.0, -1.0]}, "with_spin_orbit": {"sizes_of_spin_moments_μB": {"Ce": 0.98}}, "without_it_on_the_same_k_points": {"sizes_of_spin_moments_μB": {"Ce": 1.01}}, "list_of_orders": [{"order": "the ground state's order (spins opposed in 2/3 of the Ce–Ce pairs at 5.20 Å and 2/3 at 9.02 Å)", "energy_meV_per_magnetic_atom": -0.1}, {"order": "parallel spins", "energy_meV_per_magnetic_atom": 0}, {"order": "spins opposed in 2/3 of the Ce–Ce pairs at 5.20 Å and 1/3 at 9.02 Å", "energy_meV_per_magnetic_atom": 1.4}, {"order": "spins opposed in none of the Ce–Ce pairs at 5.20 Å and all at 9.02 Å", "energy_meV_per_magnetic_atom": 1.4}]}, "ground_state": {"method": "r²SCAN", "program": "dft", "energy_above_hull_meV_per_atom": 0}, "notes_on_the_results": {"notes": ["By their coarse meshes of k-points, the list's energies can be several meV off.", "The magnetic order is undecided, since the lowest states are too close to rank with confidence. One of them has a net moment of 1.1 μB per formula unit, and the values are for another. Spins are opposed in 2/3 of the Ce–Ce pairs at 5.20 Å. The spins form alternating (012) layers, 4.2 Å apart.", "This is the lowest state found from five collinear starts. The list's distances and energies, per Ce, are from rougher runs with fewer k-points, on the structure relaxed from parallel spins. With the full k-points, and relaxed only where that promised a gain, this state lies 1.3 meV per Ce below parallel spins. Relaxing this order promised next to no gain, so its structure is the one to which the parallel start relaxed. The list leaves out the state without moments, which lies at +385."]}}